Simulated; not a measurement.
{"formula": "Ti3Ni2Pt", "space_group": "P2/m", "property": "magnetic ground state among collinear orders", "method": {"name": "r²SCAN", "program": "dft", "known_error": "On metals with no moment on V to Ni or in an f shell in our tests, it told rightly whether a magnet has a net moment or is an antiferromagnet in 4 of 7, gave moments to 7 of 18 that have no magnetic order, and made weak magnets' moments several times too large. Its competing phases and elements may have used any of our builds. Put on one zero, their energies agreed within 0.13 meV per atom in nine of ten, but about one magnetic run in fifty ended in another state."}, "notes": ["The moments are spins alone, and a site's is that within a sphere whose radius is about 0.4 of its atom's shortest bond.", "A label such as Ti1 counts that element's sites, in the structure's order.", "The values with spin–orbit coupling rest on a further run, with no atom moved and the spins started along c. All the others leave it out.", "The polarisation is averaged over about 0.1 eV.", "Moments that are too large can reverse the polarisation's sign, as they do in iron.", "In our tests r²SCAN made most magnetic metals' net moments too large, a few by over half. A weak moment can be several times too large, and even a large one may not be real."], "caution": "Some of these results are doubtful; see the notes after them.", "values": {"magnetic_order": "ferromagnetic", "kind_of_order_is_decided_in_this_method": false, "net_moment_μB_per_formula_unit": 1.75, "magnetisation_T": 0.24, "site_moments_μB": {"Ti1": 0.32, "Ti2": 0.36, "Ni": 0.23}, "spin_polarisation_at_fermi_level_percent": 19, "with_spin_orbit": {"sizes_of_spin_moments_μB": {"Ti": 0.35, "Ni": 0.24}, "net_spin_moment_μB_per_formula_unit": 1.76}, "without_it_on_the_same_k_points": {"sizes_of_spin_moments_μB": {"Ti": 0.36, "Ni": 0.25}, "net_spin_moment_μB_per_formula_unit": 1.82}, "list_of_orders_from_another_structure_or_filling": [{"order": "parallel spins (0.3 μB on only 2/3 of the Ti and 0.1 μB on Ni)", "energy_meV_per_magnetic_atom": 0}, {"order": "spins opposed in half of the Ti2–Ti2 pairs at 3.01 Å (0.3 μB on only 2/3 of the Ti and 0.1 μB on Ni)", "energy_meV_per_magnetic_atom": 0.0}, {"order": "spins opposed in all of the Ti2–Ti2 pairs at 3.01 Å (0.2 μB on only 2/3 of the Ti and no moment on Ni)", "energy_meV_per_magnetic_atom": 0.3}]}, "structure": {"cell": {"a": 4.652, "b": 2.78, "c": 6.782, "beta": 105.76}, "sites": [["Ti", "1a", 0, 0, 0], ["Ti", "2m", 0.2738, 0, 0.6446], ["Ni", "2n", 0.2548, 0.5, 0.3275], ["Pt", "1e", 0.5, 0.5, 0]], "relaxed_in": "r²SCAN", "starting_structure": "a calculated one from the Alexandria database"}, "ground_state": {"method": "r²SCAN", "program": "dft", "energy_above_hull_meV_per_atom": 60}, "notes_on_the_results": {"notes": ["By their coarse meshes of k-points, the list's energies can be several meV off.", "The runs in the list of orders had another structure, spin state or filling of the orbitals than the ground state, so their energies don't measure the coupling of its spins.", "The crystal's relaxation began in space group Cmmm with 6 atoms in the primitive cell, and didn't keep that symmetry.", "The magnetic order is undecided, since the lowest states are too close to rank with confidence. One of them has opposed spins and no net moment, and the values are for another.", "This is the lowest state found from 21 collinear starts. The list's distances and energies, per Ti or Ni atom, are from rougher runs with fewer k-points, on one structure from earlier in the search, far from the final one. With the two compared states relaxed and with the full k-points, the best other state (spins opposed in half of the Ti2–Ti2 pairs at 3.01 Å, half of Ti1–Ti2 at 3.29 Å and none at 4.23 Å) lies 2.1 meV per Ti or Ni atom higher. The list leaves out further states, from +1.0 up.", "Parallel spins gain 31 meV per Ti or Ni atom by a distortion that changes the crystal's symmetry, to which an opposed order led, and the comparison allows for that."]}}